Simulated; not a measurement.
{"what": "The least recoil energy that knocks O off a surface, as in sputtering and in the ion step of plasma atomic layer etching", "surface": "bare bixbyite In₂O₃(111)", "kick": "It's given to the O atom, along the outward normal.", "series": "Other records change the material, its ending, the modifier, its coverage, the kicked atoms or the angle.", "method": "Born–Oppenheimer molecular dynamics in plane-wave PAW DFT, with r²SCAN in VASP, a cutoff of 400 eV and no dipole correction. It has Γ alone, Gaussian smearing of 0.08 eV, whose free energy it follows, and the PAW files In_d and O.", "search": "The kicked atoms are given one common velocity, and the rest start still, at 0 K. Velocity Verlet moves them on VASP's forces, with no thermostat and a time step that keeps each move under about 0.1 Å. As bonds stretch, the electrons are solved again from spin-polarised starts, and a lower state is taken. A trial near the threshold then goes back to about where that state became the lower. The energy that it still gains is added to the outward motion of the kicked atoms and their ligands. A trial ends once the leading atom has turned back, or has come clear, with whatever it carries, by 2.5 Å more than the covalent radii's sum and at least 4 Å, or by 0.8 Å less once it's over the whole slab and pulled by under 0.2 eV/Å. One that does neither in 1.6 ps or 700 steps, or that nears the slab's next image, counts as not leaving. One that is clear counts as leaving if it has energy to spare. That is its kinetic energy along the normal, less the binding that remains and the numerical drift of the total energy, of which a hot molecule, or one with atoms that weren't kicked, is charged only its rise's share. The binding comes from the slab and the fragment calculated apart, each neutral and as it stands. Kicks are tried until one that takes it off and one that doesn't lie within 6%. That assumes that a stronger kick never does less, which can fail where the atom runs into others or can take them with it. Where that seemed likely, a weaker kick was tried too.", "limits": "This is one site and one direction, and counts only the first flight. What leaves is taken to be neutral, and the electrons stay in their lowest state that was found. Their total spin is free to change, which a real flight may be too quick for, and would then cost more. There are no vibrations, which would spread the threshold, and no spin–orbit coupling, which would lower it for a heavy open-shell atom. It isn't the ion energy at which sputtering begins, since an ion passes on only part of its energy, and that has to be turned outwards.", "check_against_measurements": "Three thresholds in r²SCAN were checked against electron-beam damage. A threshold's largest part is the energy to free an atom, which was checked by 24 elements' cohesive energies, without zero-point or spin–orbit terms. In r²SCAN those are a mean of 0.36 eV (6%) off, and the differences between elements 0.51 eV (25%), of which 94% have the right sign. The three thresholds meet the marks that were set beforehand, and those differences miss theirs, of 20%. Neither check has a surface of this sort, so it's unchecked.", "slab": "In₄₈O₇₂, over 178 Å². The slab was cut from the bulk crystal, with 3 trilayers, of which the lowest is held. Its back is bare and relaxed. Its lattice is r²SCAN+rVV10's, from our DFT code. Its free atoms were relaxed in r²SCAN in VASP, to a largest force of 0.04 eV/Å.", "threshold_in_r²SCAN": {"eV": 7.38, "between_eV": [7.185, 7.58], "found": "as the middle of those two kicks, to within 2.7%", "the_O_leaves_just_above_it_as": "O", "ratio_to_the_frozen_removal_energy": 1.14}, "the_kicked_atoms": {"about": "In r²SCAN, before the kick. Bonds are judged by distance, up to 1.25 times the covalent radii's sum, but none is counted between a compound's cations, and only one for an H on a non-metal. Bader's charges scatter by about 0.1 e between like atoms.", "kicked_mass_Da": 16.0, "depth_of_the_O_under_the_highest_atom_Å": 1.36, "bonds_to_the_rest_Å": {"O–In": [2.08, 2.21, 2.28, 2.52]}, "Bader_charges_e": {"the_kicked_O": -1.27, "mean_of_the_atoms_that_hold_it": {"In": 1.88}}, "the_slab's_gap_on_these_k_points_eV": 1.41}, "frozen_removal_energy": {"about": "The energy to take the kicked atoms far away with every atom frozen, theirs and the slab's, as single points on the r²SCAN structure. The slab and the free atoms are each neutral, and each the lowest that a few starting spins led to. The other methods start from r²SCAN's electronic states, and only rVV10 has long-range dispersion. Nothing relaxes, so it's more than a desorption energy.", "eV": {"r²SCAN": 6.46, "r²SCAN+rVV10": 6.55, "PBEsol": 6.57, "RPBE": 5.7, "HSE06": 6.2}, "the_methods": "agree that it costs energy", "spread_eV": 0.87, "spread_%_of_r²SCAN's": 13.4, "moments_in_r²SCAN_μB": {"free O": 2, "the slab that is left": 0.0}}, "trials_in_r²SCAN": [{"kick_eV": 7.185, "outcome": "the O turned back", "after_fs": 161, "steps_calculated": 81, "highest_rise_Å": 3.92, "gained_by_changes_of_spin_state_eV": 0.07, "drift_of_the_total_energy_%_of_the_kick": 1.2}, {"kick_eV": 7.58, "outcome": "O leaves", "after_fs": 91, "steps_calculated": 57, "highest_rise_Å": 4.22, "kinetic_energy_along_the_normal_eV": 0.45, "binding_that_remains_eV": 0.11, "spare_eV": 0.26, "gained_by_changes_of_spin_state_eV": 0.09, "drift_of_the_total_energy_%_of_the_kick": 1.0}, {"kick_eV": 9.35, "outcome": "O leaves", "after_fs": 55, "steps_calculated": 47, "highest_rise_Å": 4.07, "kinetic_energy_along_the_normal_eV": 2.51, "binding_that_remains_eV": 0.14, "spare_eV": 2.27, "gained_by_changes_of_spin_state_eV": 0.08, "drift_of_the_total_energy_%_of_the_kick": 1.0}], "the_slowest_flight_that_left": {"about": "In r²SCAN, after the kick of 7.58 eV. The rise, the kinetic energy and the pull are along the normal, for the centre of mass of the kicked atoms with any ligands that hung on them, less any that have broken away. Their moment is that within the PAW spheres, which hold only part of it.", "columns": ["fs", "rise_Å", "kinetic_energy_eV", "the_cell's_potential_energy_eV", "pull_back_eV_per_Å", "moment_μB"], "rows": [[5.68, 0.54, 7.23, 0.37, 1.28, 0.0], [11.63, 1.08, 6.12, 1.42, 2.87, 0.0], [17.13, 1.52, 4.62, 2.79, 3.83, 0.0], [25.12, 2.04, 2.68, 4.51, 3.16, 0.6], [35.67, 2.56, 1.55, 5.48, 1.34, 1.16], [48.65, 3.06, 1.0, 5.96, 0.85, 1.28], [64.09, 3.54, 0.68, 6.19, 0.53, 1.38], [81.71, 4.0, 0.5, 6.36, 0.26, 1.46]], "hardest_pull_eV_per_Å": 3.95, "at_a_rise_of_Å": 1.78, "as_O_comes_clear": {"angle_from_the_normal_deg": 33, "kinetic_energy_of_its_sideways_motion_eV": 0.18, "kinetic_energy_of_the_slab_eV": 0.52, "largest_move_of_an_atom_of_the_slab_Å": 0.39}}, "least_energy_of_a_particle_that_could_give_the_kick": {"about": "By the kinematics of one elastic head-on collision, from the r²SCAN threshold. They hold only for one direct hit from behind the atom, as by an electron that has crossed a thin foil, and aren't thresholds for a plasma's ions.", "an_ion_eV": {"He": 11.5, "Ne": 7.48, "Ar": 9.04, "Kr": 13.7, "Xe": 19.1}, "an_electron_keV": 51.3}, "tests_of_the_method": {"The frozen removal energy in r²SCAN on a shifted 2×2 mesh": {"eV": 6.66, "difference_eV": 0.19, "difference_%": 3.0}}, "structure": {"about": "In Å, with atoms counted from 0.", "cell": [[14.324, 0.0, 0.0], [-7.162, 12.405, 0.0], [0.0, 0.0, 21.9]], "symbols": ["O", "O", "O", "O", "O", "O", "O", "O", "O", "O", "O", "O", "In", "In", "In", "In", "In", "In", "In", "In", "In", "In", "In", "In", "In", "In", "In", "In", "O", "O", "O", "O", "O", "O", "O", "O", "O", "O", "O", "O", "O", "O", "O", "O", "O", "O", "O", "O", "O", "O", "O", "O", "In", "In", "In", "In", "In", "In", "In", "In", "In", "In", "In", "In", "In", "In", "In", "In", "O", "O", "O", "O", "O", "O", "O", "O", "O", "O", "O", "O", "O", "O", "O", "O", "O", "O", "O", "O", "O", "O", "O", "O", "In", "In", "In", "In", "In", "In", "In", "In", "In", "In", "In", "In", "In", "In", "In", "In", "O", "O", "O", "O", "O", "O", "O", "O", "O", "O", "O", "O"], "positions": [[1.769, 9.211, 2.0], [-0.072, 6.263, 2.0], [-1.705, 9.331, 2.0], [3.417, 6.01, 2.369], [-3.668, 6.436, 2.37], [0.243, 12.359, 2.369], [1.933, 3.287, 2.508], [9.039, 9.083, 2.508], [10.505, 0.03, 2.508], [7.343, 6.12, 2.468], [8.788, 2.981, 2.468], [5.347, 3.3, 2.468], [3.259, 8.071, 2.965], [6.966, 1.944, 2.857], [-1.804, 5.543, 2.966], [5.36, 5.396, 2.857], [9.152, 5.06, 2.857], [-1.462, 11.191, 2.966], [7.268, 8.181, 3.105], [-0.003, 8.268, 2.784], [3.6, 2.203, 3.105], [10.611, 2.016, 3.104], [-3.327, 8.433, 3.094], [0.326, 2.225, 3.333], [1.802, 11.065, 3.093], [-5.4, 11.005, 3.333], [5.066, 11.575, 3.333], [1.517, 5.307, 3.093], [6.798, 10.41, 3.373], [12.776, 1.308, 3.37], [1.904, 0.682, 3.372], [5.116, 0.781, 3.595], [5.277, 7.579, 3.595], [11.084, 4.04, 3.595], [-3.326, 10.585, 3.854], [3.665, 9.989, 3.854], [-0.346, 4.232, 3.854], [-1.633, 7.364, 4.07], [0.03, 10.132, 4.069], [1.596, 7.308, 4.069], [8.806, 5.155, 4.974], [7.219, 2.193, 4.974], [5.448, 5.048, 4.974], [10.514, 1.82, 5.247], [3.475, 2.382, 5.247], [7.485, 8.197, 5.248], [1.976, 11.641, 5.391], [1.927, 4.866, 5.392], [-3.916, 8.295, 5.39], [0.304, 1.986, 5.48], [-5.601, 11.14, 5.48], [5.278, 11.677, 5.481], [10.524, 3.994, 5.772], [6.851, 10.215, 5.864], [5.353, 1.286, 5.773], [12.578, 1.355, 5.865], [2.041, 0.827, 5.864], [5.597, 7.117, 5.773], [-0.011, 4.135, 5.996], [7.155, 4.131, 5.997], [3.575, 10.33, 5.996], [-3.587, 10.336, 5.997], [3.785, 4.271, 6.233], [0.298, 10.454, 6.13], [8.965, 6.983, 6.232], [1.738, 6.913, 6.128], [-2.049, 7.437, 6.13], [8.724, 1.143, 6.231], [-0.311, 6.288, 6.523], [-1.568, 9.527, 6.522], [1.865, 8.992, 6.523], [5.175, 9.021, 6.604], [-1.941, 3.404, 6.605], [-3.248, 12.374, 6.602], [3.797, 6.446, 6.753], [10.844, 5.887, 6.753], [6.835, 0.065, 6.755], [5.51, 3.111, 7.029], [7.099, 6.068, 7.029], [8.863, 3.218, 7.028], [1.632, 0.904, 7.922], [7.125, 10.536, 7.922], [12.722, 0.96, 7.923], [-3.842, 10.097, 8.128], [3.502, 10.678, 8.128], [0.333, 4.03, 8.127], [9.202, 7.487, 8.407], [9.043, 0.688, 8.405], [3.233, 4.227, 8.408], [0.357, 10.262, 8.647], [1.545, 6.961, 8.647], [-1.907, 7.584, 8.645], [-3.835, 12.243, 8.91], [-0.326, 6.044, 8.67], [5.356, 9.602, 8.911], [-1.767, 9.663, 8.67], [2.087, 9.1, 8.67], [-1.526, 2.961, 8.91], [7.052, 0.079, 8.897], [14.322, 0.0, 9.228], [10.727, 6.068, 8.897], [3.704, 6.256, 8.896], [11.059, 0.19, 9.036], [7.353, 6.321, 9.144], [1.795, 2.73, 9.036], [8.958, 2.874, 9.143], [5.17, 3.207, 9.144], [8.624, 9.483, 9.036], [6.976, 2.142, 9.546], [5.528, 5.29, 9.546], [8.978, 4.97, 9.545], [-1.932, 4.981, 9.51], [-1.884, 11.585, 9.51], [3.812, 8.242, 9.51], [10.9, 2.254, 9.641], [3.662, 1.835, 9.642], [6.918, 8.313, 9.642], [5.387, 11.458, 10.011], [0.066, 2.008, 10.01], [-5.457, 11.343, 10.009]], "held_atoms": [0, 1, 2, 3, 4, 5, 6, 7, 8, 9, 10, 11, 12, 13, 14, 15, 16, 17, 18, 19, 20, 21, 22, 23, 24, 25, 26, 27, 28, 29, 30, 31, 32, 33, 34, 35, 36, 37, 38, 39], "kicked_atoms": [89], "direction_of_the_kick": [0, 0, 1], "moves_of_over_0.2_Å_by_the_end_of_the_trial_at_7.58_eV": {"O 89": [0.88, -0.52, 4.22], "In 96": [-0.13, 0.07, 0.36], "In 98": [0.09, 0.11, 0.17], "O 112": [0.17, -0.08, 0.12]}}, "run_times": ["r²SCAN relaxation in VASP (120 atoms): 1,227 s on 32 vCPUs (AMD EPYC).", "single point in VASP (r²SCAN), 6 runs (119 to 120 atoms): 359 to 980 s each on 32 vCPUs (AMD EPYC, Intel Xeon).", "single points of a free atom or molecule in VASP, in several spin states (r²SCAN) (1 atoms): 37 s on 16 vCPUs (AMD EPYC).", "a leg of a r²SCAN trajectory in VASP, 14 runs (120 atoms): 1,647 to 8,535 s each on 32 vCPUs (AMD EPYC, Intel Xeon).", "single points in VASP (r²SCAN, r²SCAN+rVV10, PBEsol, RPBE), 2 runs (119 to 120 atoms): 386 to 405 s each on 32 vCPUs (AMD EPYC).", "single points of a free atom or molecule in VASP, in several spin states (r²SCAN, r²SCAN+rVV10, PBEsol, RPBE) (1 atoms): 45 s on 16 vCPUs (AMD EPYC).", "r²SCAN single point in VASP, with Bader's charges by critic2 (120 atoms): 187 s on 32 vCPUs (AMD EPYC).", "single points in VASP (r²SCAN, HSE06), 2 runs (119 to 120 atoms): 1,295 to 1,650 s each on 32 vCPUs (AMD EPYC, Intel Xeon).", "single points of a free atom or molecule in VASP, in several spin states (r²SCAN, HSE06) (1 atoms): 55 s on 16 vCPUs (AMD EPYC)."]}